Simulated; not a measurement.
{"material": "amorphous Sb₂₄As₁₈Se₅₈", "family": "selector and phase-change alloys", "design": {"base": "Se", "second": "As", "second_percent": 18, "third": "Sb", "third_percent": 24, "fourth": null, "fourth_percent": 0}, "nominal_atomic_percent": {"As": 18.0, "Sb": 24.0, "Se": 58.0}, "method": "One cell of this glass, which learned potentials quenched from the melt and DFT then relaxed. One cell's values scatter about the glass's. The melts were cooled under a load, which was chosen to bring six trial glasses near their measured densities. So fast a quench leaves more disorder than a real glass has, and the composition may really crystallise or unmix. VASP then calculated the cells in r²SCAN+rVV10 at one k-point, without spin. A cell counts as relaxed if no force is over 0.15 eV/Å. A learned potential proposes how the ions follow a strain or a field, and directions in which it slides are pinned. That can leave one cell's modulus a fifth too high. The moduli are Voigt's averages, an upper bound. Neighbours are counted within 0.4 Å of the sum of their covalent radii but not across four-membered rings, and their means are over the atoms. The mean bond length averages each kind of bond's median. The formation energy is from the elements' crystals and molecules, whose runs had their own cutoff and k-meshes, with no correction. The electrons' responses are plain r²SCAN's. The spectrum is of independent electrons on a finer mesh, with the empty bands raised by HSE06's shift. Tauc's line is fitted where α is 100,000 to 400,000 per cm. The index is at 1550 nm, from that spectrum alone. The index leaves out the defects' absorption, below the Tauc gap or under 0.25 eV in r²SCAN. A nearly gapless cell's index can be a fifth from the others'.", "check_against_measurements": {"summary": "Against measurements on chalcogenide films and glasses, this method's mean error, and its root-mean-square error in a change, were: density 3% low and 4% (32 cases, and 1 with no value); Young's modulus 14% low and 20% (32 cases); index 7% high and 11% (18 cases); dielectric constant κ 4% high and 24% (8 cases, and 2 with no value); Tauc gap 22% low and 29% (27 cases). Over amorphous materials of all sorts, they were 1% high and 2% for 50 bond lengths, and 1% high and 13% for 53 coordination numbers. Between like materials the Tauc gap did no better than predicting no change. There were too few cases to judge dielectric constant κ. No formation energy or thermal conductivity was compared.", "properties": {"density": {"bar": "met", "least_change_taken_as_resolved": "10%"}, "Young's modulus": {"bar": "missed, with an error in a change of 20%, against a bar of 13% and 44% for predicting no change", "least_change_taken_as_resolved": "22%"}, "refractive index": {"bar": "missed, with an error in a change of 11%, against a bar of 3.5% and 22% for predicting no change", "least_change_taken_as_resolved": "13%"}, "mean bond length": {"bar": "missed, with an error in a change of 2.7% among films, against a bar of 2% and 22% for predicting no change", "least_change_taken_as_resolved": "4%"}, "mean coordination number": {"bar": "missed, with an error in a change of 13% (15% among films), against a bar of 10% and 69% for predicting no change", "least_change_taken_as_resolved": "17%"}}, "failed": {"Tauc gap, between like materials": "an error in a change of 29%, against a bar of 9% and 24% for predicting no change"}}, "atoms_in_the_cell": {"As": 18, "Sb": 24, "Se": 58}, "density_g_per_cm3": 4.844, "youngs_modulus_gpa": 16.736, "mean_coordination": 2.64, "mean_bond_length_angstrom": 2.561, "formation_energy_ev_per_atom": -0.115, "static_dielectric_constant": 19.348, "refractive_index": 3.14, "tauc_gap_ev": 1.354, "bulk_modulus_gpa": 14.083, "shear_modulus_gpa": 6.427, "electronic_dielectric_constant": 9.166, "hse06_gap_between_levels_at_gamma_ev": 1.527, "failures": [], "structure_from_the_learned_potential": {"cubic_cell_side_angstrom": 14.421, "positions_angstrom": {"As": [[12.356, 6.326, 13.741], [3.561, 5.333, 11.004], [7.42, 2.227, 1.984], [12.78, 0.429, 0.106], [1.919, 4.766, 9.255], [4.997, 6.317, 7.828], [9.784, 5.349, 5.843], [9.29, 13.057, 10.307], [10.084, 3.083, 8.825], [8.669, 6.733, 7.587], [6.507, 4.981, 4.766], [2.932, 9.616, 5.302], [10.876, 1.82, 11.876], [10.988, 2.606, 2.518], [11.7, 2.176, 5.956], [10.255, 12.101, 6.713], [0.545, 6.768, 1.992], [7.764, 4.629, 1.348]], "Sb": [[2.583, 4.034, 3.865], [12.37, 9.472, 12.454], [3.185, 10.092, 13.459], [5.107, 13.363, 7.433], [13.263, 4.936, 4.904], [8.62, 13.307, 3.364], [0.527, 11.872, 4.355], [1.213, 8.59, 10.755], [9.667, 9.746, 3.778], [14.084, 4.676, 12.229], [1.779, 1.271, 0.386], [3.938, 2.616, 10.976], [4.982, 14.011, 13.257], [0.044, 11.28, 0.585], [1.468, 1.39, 4.412], [9.04, 9.157, 10.478], [13.378, 7.24, 8.144], [4.972, 7.334, 0.514], [5.92, 11.032, 1.619], [8.703, 5.577, 11.972], [5.296, 1.837, 5.632], [13.083, 14.006, 8.415], [1.454, 12.615, 11.038], [6.693, 9.7, 7.205]], "Se": [[11.128, 13.88, 11.68], [12.111, 11.554, 14.004], [10.815, 11.668, 9.014], [1.685, 4.657, 1.524], [7.075, 8.728, 1.284], [2.813, 1.231, 6.578], [8.724, 8.032, 12.79], [5.671, 13.807, 4.897], [10.874, 11.952, 3.186], [3.027, 10.594, 10.544], [14.39, 0.93, 12.8], [11.548, 6.857, 5.215], [3.002, 13.389, 0.345], [12.609, 6.151, 1.725], [3.879, 2.424, 13.583], [7.788, 12.755, 0.972], [13.712, 10.304, 10.287], [13.184, 6.677, 10.732], [3.613, 4.333, 7.59], [1.545, 2.455, 10.094], [4.562, 8.156, 12.485], [10.309, 6.429, 9.229], [8.046, 2.499, 4.235], [7.282, 12.098, 8.092], [0.067, 8.689, 13.706], [13.705, 4.755, 7.455], [7.446, 11.034, 4.254], [0.702, 6.686, 4.432], [10.346, 9.729, 6.308], [5.529, 11.314, 13.329], [1.149, 13.188, 8.539], [12.901, 2.66, 1.032], [14.169, 13.806, 1.785], [8.783, 2.249, 10.676], [8.753, 11.388, 11.928], [0.788, 10.17, 6.285], [6.79, 4.58, 13.579], [10.078, 1.079, 7.363], [12.553, 12.727, 6.201], [8.416, 6.283, 4.129], [12.154, 2.787, 10.024], [5.616, 4.925, 2.529], [6.185, 1.264, 8.034], [3.604, 1.796, 2.856], [9.528, 1.251, 1.157], [1.993, 5.746, 12.758], [11.692, 0.805, 4.013], [10.57, 4.652, 13.576], [3.821, 13.93, 10.911], [4.117, 10.213, 7.349], [3.275, 8.975, 1.567], [5.098, 6.957, 5.531], [1.565, 7.744, 8.267], [6.587, 8.718, 9.661], [13.863, 1.591, 6.88], [3.096, 11.633, 3.99], [13.944, 10.039, 2.802], [7.053, 4.957, 8.055]]}}, "structure_relaxed_by_dft": {"cubic_cell_side_angstrom": 14.477, "positions_angstrom": {"As": [[12.326, 6.427, 13.605], [3.546, 5.361, 11.163], [7.334, 2.107, 1.543], [12.769, 0.536, 0.057], [1.948, 4.681, 9.431], [4.965, 6.28, 8.047], [9.74, 5.368, 6.081], [9.759, 13.28, 10.036], [10.254, 3.024, 8.704], [8.713, 6.835, 7.834], [6.416, 4.985, 4.974], [2.703, 8.954, 6.088], [11.235, 1.975, 11.759], [10.885, 2.731, 2.38], [11.781, 2.199, 5.834], [10.627, 12.178, 6.293], [0.477, 6.65, 1.783], [7.619, 4.616, 1.53]], "Sb": [[2.302, 3.821, 3.905], [12.357, 9.64, 12.422], [3.489, 10.338, 13.569], [5.258, 13.511, 7.503], [13.259, 4.92, 4.834], [7.94, 13.335, 4.129], [1.0, 11.651, 4.226], [1.165, 8.53, 11.183], [9.565, 9.774, 3.837], [14.081, 4.773, 12.147], [1.808, 1.321, 0.416], [4.098, 2.639, 11.136], [5.095, 14.145, 13.402], [0.01, 11.563, 0.467], [1.175, 1.174, 4.486], [8.932, 9.557, 10.403], [13.84, 7.342, 7.981], [5.101, 7.191, 0.716], [5.944, 10.936, 1.797], [8.711, 5.979, 11.742], [5.165, 1.749, 5.241], [13.16, 13.931, 8.369], [1.536, 12.778, 11.223], [6.508, 9.689, 7.39]], "Se": [[11.568, 14.071, 11.428], [12.061, 11.635, 14.091], [11.286, 11.793, 8.877], [1.67, 4.538, 1.49], [7.178, 8.644, 1.358], [2.792, 1.149, 6.506], [8.861, 8.375, 12.709], [5.19, 13.592, 4.766], [10.58, 12.116, 3.588], [3.103, 10.673, 10.96], [14.377, 1.103, 12.837], [11.525, 6.789, 5.315], [3.029, 13.447, 0.306], [12.556, 6.146, 1.522], [3.917, 2.486, 13.733], [7.518, 13.013, 1.564], [13.962, 10.447, 10.459], [13.38, 6.845, 10.569], [3.833, 4.164, 7.982], [1.714, 2.354, 10.198], [4.558, 8.126, 12.796], [10.319, 6.417, 9.556], [7.819, 1.927, 3.867], [7.455, 12.117, 7.804], [14.467, 8.767, 13.705], [14.126, 4.846, 7.279], [7.124, 10.718, 4.366], [0.534, 6.737, 4.192], [10.406, 9.761, 6.314], [5.818, 11.481, 13.435], [1.223, 13.169, 8.692], [12.847, 2.783, 0.974], [14.168, 13.935, 1.743], [9.067, 2.257, 10.652], [8.951, 11.796, 11.761], [0.663, 10.202, 6.354], [6.575, 5.242, 13.923], [10.345, 0.941, 7.338], [12.927, 12.816, 5.962], [8.335, 6.327, 4.393], [12.394, 2.926, 9.836], [5.51, 4.823, 2.74], [6.46, 1.303, 7.566], [3.444, 1.7, 2.81], [9.555, 1.488, 0.783], [1.89, 5.836, 12.859], [11.613, 0.889, 3.845], [10.488, 4.838, 13.304], [3.958, 14.087, 11.022], [4.013, 10.539, 7.377], [3.002, 8.764, 2.13], [4.901, 6.752, 5.64], [1.877, 7.773, 8.443], [6.433, 9.006, 9.937], [13.978, 1.673, 6.708], [3.369, 10.29, 3.874], [14.075, 10.199, 2.668], [7.091, 5.085, 8.263]]}}, "run_times": ["melt and quench on a learned NEP in LAMMPS, and an anneal on PET-MAD-S 1.6, 6 runs (100 atoms): 737 to 1,560 s each on 4 vCPUs (AMD EPYC, Intel Xeon).", "r²SCAN+rVV10 relaxation in VASP, 6 runs (100 atoms): 633 to 2,528 s each on 16 vCPUs (AMD EPYC, Intel Xeon).", "r²SCAN response to a field in VASP, 4 runs (100 atoms): 945 to 2,814 s each on 16 vCPUs (AMD EPYC, Intel Xeon).", "r²SCAN+rVV10 force constants in VASP, 4 runs (100 atoms): 408 to 772 s each on 16 vCPUs (AMD EPYC, Intel Xeon).", "r²SCAN+rVV10 elastic constants in VASP, 6 runs (100 atoms): 617 to 832 s each on 16 vCPUs (AMD EPYC, Intel Xeon).", "HSE06 levels in VASP, 4 runs (100 atoms): 166 to 289 s each on 16 vCPUs (AMD EPYC, Intel Xeon).", "r²SCAN optical spectrum in VASP, 4 runs (100 atoms): 345 to 488 s each on 16 vCPUs (AMD EPYC, Intel Xeon)."]}